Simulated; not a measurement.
{"material": "amorphous Ti₉₀Ge₁₀ oxide", "nominal_atomic_percent": {"Ge": 3.33, "O": 66.67, "Ti": 30.0}, "how_its_cells_were_made": "The learned potential PET-MAD-S 1.6 cooled 6 melts of about 100 atoms (starting temperature 2700 to 3300 K) at 60 to 73 K/ps, with its pressure corrected to DFT's, to 45% of their starting temperature, and then to 300 K in a few ps. VASP, in r²SCAN+rVV10 without spin, then relaxed each glass's atoms and volume at 0 K. Springs kept the hot anions from pairing. So fast a quench leaves more disorder than a real glass has, and the composition may really crystallise or unmix.", "cell": "Number 6 of 6. One cell's values scatter about the glass's.", "atoms_in_the_cell": {"Ge": 3, "O": 66, "Ti": 30}, "structure": {"method": "A learned potential's quench, last relaxed in r²SCAN+rVV10 by our DFT code.", "cubic_cell_side_angstrom": 10.488, "positions_angstrom": {"Ge": [[1.48, 7.41, 6.07], [1.23, 7.91, 0.66], [5.57, 0.82, 9.79]], "O": [[9.57, 9.94, 4.15], [0.33, 3.49, 0.97], [6.63, 3.24, 6.98], [6.76, 4.12, 9.65], [3.37, 1.81, 3.61], [8.77, 5.38, 9.54], [5.67, 9.53, 10.48], [2.61, 4.4, 4.37], [3.46, 9.7, 3.06], [4.78, 2.42, 9.12], [0.09, 6.8, 5.05], [2.49, 9.24, 0.38], [0.19, 9.44, 1.14], [8.58, 9.59, 9.84], [2.45, 8.08, 7.46], [7.11, 1.41, 0.13], [6.61, 5.9, 7.26], [9.08, 5.0, 6.97], [8.16, 1.43, 5.48], [2.68, 0.11, 6.95], [1.7, 6.85, 9.73], [8.01, 8.71, 6.16], [5.07, 3.38, 1.25], [0.58, 1.25, 5.78], [0.49, 2.36, 3.56], [9.72, 7.63, 8.07], [1.84, 7.07, 2.06], [5.49, 9.21, 4.22], [5.55, 6.73, 4.8], [1.0, 10.17, 8.95], [7.76, 9.88, 1.92], [6.84, 5.59, 2.36], [10.09, 7.2, 0.27], [2.8, 7.36, 4.89], [1.98, 2.2, 8.86], [3.03, 2.71, 6.37], [0.53, 4.38, 9.26], [6.87, 8.08, 8.42], [4.18, 0.15, 8.82], [5.54, 4.21, 4.66], [4.59, 0.9, 1.0], [0.5, 3.9, 5.73], [5.15, 0.97, 5.95], [2.17, 1.7, 0.81], [4.76, 7.97, 1.78], [1.27, 6.07, 7.36], [3.87, 5.64, 6.87], [8.71, 2.77, 8.65], [8.75, 1.83, 2.77], [0.34, 5.0, 3.17], [8.46, 4.0, 1.2], [7.52, 7.36, 0.49], [5.54, 5.95, 0.01], [6.8, 0.64, 8.3], [8.02, 6.58, 5.0], [0.48, 8.94, 6.02], [6.0, 1.24, 3.27], [2.66, 4.06, 1.52], [5.13, 8.62, 6.62], [9.94, 1.43, 10.43], [9.08, 7.78, 2.88], [3.95, 5.99, 3.18], [4.26, 7.65, 8.99], [9.34, 0.14, 7.66], [3.24, 4.65, 9.46], [8.54, 4.2, 4.12]], "Ti": [[9.72, 5.1, 5.3], [1.74, 2.83, 5.05], [4.04, 9.54, 1.29], [9.87, 3.6, 2.6], [0.99, 0.33, 0.09], [2.23, 5.41, 2.73], [3.36, 1.73, 7.84], [4.16, 5.29, 5.03], [4.98, 4.1, 10.13], [7.58, 4.48, 7.9], [0.78, 10.42, 7.05], [4.76, 0.39, 4.22], [8.85, 8.54, 1.23], [3.01, 6.28, 8.31], [10.48, 6.27, 9.0], [6.76, 1.51, 6.6], [3.89, 9.15, 7.71], [6.57, 7.44, 6.31], [4.25, 7.93, 3.61], [9.62, 1.17, 4.43], [1.85, 3.49, 10.24], [6.92, 5.29, 4.07], [9.26, 8.17, 4.67], [8.6, 0.94, 9.25], [8.52, 8.92, 8.07], [3.61, 2.32, 1.91], [5.9, 7.79, 9.95], [7.32, 5.5, 0.58], [7.31, 1.08, 2.0], [9.45, 3.63, 10.12]]}}, "density": {"method": "The volume that VASP's r²SCAN+rVV10 gave after the learned potential's quench.", "known_error": "It was 4% from the measured density (root mean square) in 45 oxide glasses and dense films.", "g_per_cm3": 3.9}, "thermal_conductivity": {"method": "Calculated by the harmonic theory of Allen and Feldman, in r²SCAN+rVV10 without spin, by our plane-wave PAW DFT code. That relaxed the cell's atoms again at its volume, to 0.003 eV/Å, and found its force constants by perturbation theory, at 500 eV and Γ. They were interpolated to 4×4×4 wavevectors, with the long-ranged forces of the Born charges. A mode's diffusivity sums its couplings to the others by the heat flux, and we gave that sum's delta function a Gaussian's standard deviation of 1.3 meV, which is four spacings of the lower half of the modes. The modes have Bose–Einstein statistics, and the structure is frozen at every temperature. Anharmonicity, the long free paths of sound waves, any electrons' heat and a film's interfaces are left out.", "known_error": "It usually reads low, and it failed its check on films. For about 55 bulk oxide glasses at room temperature, it gave a median 0.8 of the measured value, and 0.65 to 1.1 for eight in ten. About a quarter of those were measured as diffusivities, which we multiplied by our own heat capacities. For 19 oxide and nitride films the median was 0.8 too, but that range was 0.5 to 1.6, and it predicted the changes between one laboratory's films no better than assuming none. In–Zn and In–Ga–Zn oxides read 0.45 to 0.75, and no oxide of Hf or Zr could be checked. Other temperatures are nearly unchecked, and the cold values can be much lower still, as Si₃N₄'s was at 100 K.", "at_300_k_w_per_m_k": 1.14, "along_x_y_and_z_at_300_k_w_per_m_k": [1.18, 1.12, 1.13], "by_temperature_w_per_m_k": {"100 K": 0.512, "150 K": 0.75, "200 K": 0.925, "250 K": 1.05, "300 K": 1.14, "400 K": 1.26, "500 K": 1.33, "600 K": 1.37}}, "dielectric_response": {"method": "Perturbation theory in r²SCAN+rVV10 by our DFT code, on a shifted 2×2×2 mesh, with the ions' part from the harmonic modes at Γ. One soft mode can dominate that part in a cell.", "known_error": "These weren't themselves checked against measurements. In 356 oxide cells both constants were a median 2% above those of a method in VASP, whose static constant erred by about 25% against measured oxides. That one was 1.6 to 1.8 times too high for five of nine films with much La or Zr, and only 0.4 to 0.6 of the four highest measured constants, those of Nb₂O₅, SrTa₂O₆, LaLuO₃ and a bismuth borate.", "electronic_dielectric_constant": 5.23, "static_dielectric_constant": 25.1, "mean_born_charges_e": {"Ge": 4.32, "O": -2.56, "Ti": 5.19}}, "run_times": ["r²SCAN+rVV10 relaxation, perturbation theory with a field and Allen–Feldman sums in our DFT code (99 atoms): 542 s on 16 vCPUs (AMD EPYC)."]}